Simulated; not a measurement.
{"formula": "RbTlF2", "space_group": "Pmc2_1", "property": "spin–orbit splittings at the band edges", "method": {"name": "r²SCAN with spin–orbit coupling", "program": "dft", "known_error": "In our tests on 11 semiconductors with no atom heavier than tellurium, r²SCAN's split-off energies were typically 5% under the measured ones (in Carrier and Wei, arXiv:cond-mat/0403409), while its gaps are usually too narrow, and its spin splittings have had only one test against measurement (Sakano et al., arXiv:1205.3005)."}, "notes": ["The bands, and so the gap, were made self-consistent with spin–orbit coupling, with no atom moved.", "Coordinates of k are in the reciprocal axes of the conventional cell.", "The remaining notes are on the crystal's structure and ground state.", "Without spin–orbit coupling, the gap in r²SCAN of a halide of Tl or Pb is typically about 10% too narrow.", "With spin–orbit coupling a gap in r²SCAN is usually too narrow, so it needn't be nearer the real one than the gap without."], "structure": {"cell": {"a": 3.913, "b": 3.917, "c": 11.524}, "sites": [["Rb", "2a", 0, 0.0027, 0], ["Tl", "2b", 0.5, 0.4978, 0.2458], ["F", "2a", 0, 0.0274, 0.7578], ["F", "2b", 0.5, 0.4971, 0.4557]], "relaxed_in": "r²SCAN", "starting_structure": "a calculated one from the Alexandria database"}, "values": {"r²SCAN_gap_without_the_coupling_eV": 3.33, "r²SCAN_gap_with_the_coupling_eV": 3.15, "valence_top_at": "near k = (0.49, 0, 0.01)", "conduction_bottom_at": "near k = (0, 0.49, 0)", "valence_spin_splitting_meV": 6, "valence_spin_splitting_coefficient_α_eV_Å": 0.25, "conduction_spin_splitting_meV": 13, "conduction_spin_splitting_coefficient_α_eV_Å": 0.45}, "ground_state": {"method": "r²SCAN", "program": "dft", "energy_above_hull_meV_per_atom": 17, "magnetic_order": "none"}, "notes_on_the_results": {"notes": ["Without the coupling, neither edge is a threefold level that lies clear of the other bands, so no split-off energy is given.", "Spins at the valence edge: the band's two branches lie 5.5 meV apart. The edge lies 0.013 Å⁻¹ from the zone-boundary point k = (0.5, 0, 0), where time reversal makes them meet, and 1.4 meV higher than the band there. Near that point they part by 2αk, with a linear coefficient α of 0.25 eV Å along [1 0 0], 0.08 along [0 1 0], and next to nothing at right angles to both. The spins keep mostly to one axis, along [0 1 0]. Their component along it makes up 91% of their squared length, with each direction of k weighted by its splitting squared. Rashba's pattern makes up 78% of the spins' squared length, with the same weights.", "Spins at the conduction edge: the band's two branches lie 13 meV apart. The edge lies 0.014 Å⁻¹ from the zone-boundary point k = (0, 0.5, 0), where time reversal makes them meet, and 3.2 meV lower than the band there. Near that point they part by 2αk, with a linear coefficient α of 0.45 eV Å along [0 1 0] and next to nothing across it. The spins keep mostly to one axis, along [1 0 0]. Their component along it makes up 100% of their squared length, with each direction of k weighted by its splitting squared. Rashba's pattern makes up 46% of the spins' squared length, with the same weights."]}, "run_times": {"this_property": ["r²SCAN+SOC single point with band energies (8 atoms, 50 k-points, with a search for the band edges over many further k-points): 40 s on 16 vCPUs (Intel Xeon)."]}}